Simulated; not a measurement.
{"formula": "Rh2CrSn", "space_group": "P4/mmm", "property": "altermagnetism and spin splitting", "method": {"name": "r²SCAN", "program": "dft", "known_error": "Its classing of a given order agreed with a second analysis for all 137 antiferromagnets in our tests, so it is as sure as the calculated order and structure."}, "notes": ["The values leave out spin–orbit coupling.", "The remaining notes are on the crystal's structure and ground state.", "r²SCAN puts the magnetic metals Cr, Fe and Co too low in energy beside many of their compounds, so one that has been made can seem unstable, most of all where that element is among its competing phases.", "r²SCAN can give a metal moments that are too large, or that the real one lacks, and can choose the wrong order."], "caution": "The crystal's structure or ground state is in some doubt; see the notes after the results.", "structure": {"cell": {"a": 4.164, "c": 3.538}, "sites": [["Rh", "2e", 0, 0.5, 0.5], ["Cr", "1a", 0, 0, 0], ["Sn", "1c", 0.5, 0.5, 0]], "relaxed_in": "r²SCAN", "starting_structure": "a calculated one from the Alexandria database"}, "values": {"is_altermagnet": false, "largest_spin_moment_within_a_sphere_μB": 3.39}, "ground_state": {"method": "r²SCAN", "program": "dft", "energy_above_hull_meV_per_atom": 69, "magnetic_order": "antiferromagnetic"}, "notes_on_the_results": {"notes": ["In the calculated order, spins are opposed in all of the Cr–Cr pairs at 3.54 Å and in all at 4.16 Å. The real crystal's pattern can be another.", "It isn't an altermagnet, since a translation takes one spin's atoms to the other's, which makes the two spins' bands the same at every k-point. None of the orders that were searched is one.", "The remaining notes are on the crystal's structure and ground state.", "The crystal lies 69 meV per atom above another structure of this formula, one from the Materials Project in space group I4/mmm."]}}